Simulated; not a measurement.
{"formula": "LaAuIn2", "space_group": "I4/mmm", "property": "plasma frequency and Fermi velocity", "method": {"name": "r²SCAN", "program": "The DFT code and BoltzTraP2 26.3.1", "known_error": "In our tests on 28 metals, its plasma frequencies missed the measured ones by 13% in the median and were mostly too high, most of all in the magnets Fe and FeSn, at 1.7 and 2.6 times the measured."}, "notes": ["BoltzTraP2 interpolated the bands from 1635 irreducible k-points. The sums over the Fermi surface are at 300 K, without spin–orbit coupling. The plasma frequency is Drude's, unscreened. All electrons are taken to have one mean free path λ, which isn't calculated. Correlations that make electrons heavier are left out."], "values": {"plasma_frequency_eV": 4.43, "rms_fermi_velocity_1e5_m_per_s": 6.6, "resistivity_times_mean_free_path_1e-16_ohm_m2": 17.9, "lowest_plasma_frequency_eV": 3.74, "highest_plasma_frequency_eV": 4.74, "resistivity_times_mean_free_path_along_best_axis_1e-16_ohm_m2": 15.8, "resistivity_times_mean_free_path_along_worst_axis_1e-16_ohm_m2": 24.0}, "structure": {"cell": {"a": 4.901, "c": 17.028}, "sites": [["La", "4e", 0, 0, 0.1376], ["Au", "4d", 0, 0.5, 0.25], ["In", "4c", 0, 0.5, 0], ["In", "4e", 0, 0, 0.3571]], "relaxed_in": "r²SCAN", "starting_structure": "a calculated one from the Alexandria database"}, "ground_state": {"method": "r²SCAN", "program": "dft", "energy_above_hull_meV_per_atom": 59, "magnetic_order": "none"}, "notes_on_the_results": {"notes": ["The plasma frequency is 4.74 eV in the ab plane and 3.74 along c, with a root mean square of 4.43. On their own k-mesh, these sums have 0.44 states per eV and atom at the Fermi level.", "The resistivity times λ is 15.8 × 10⁻¹⁶ Ω m² in the ab plane and 24.0 along c, with a harmonic mean of 17.9.", "The remaining notes are on the crystal's structure and ground state.", "Another structure of this formula, one from Alexandria in space group Cmcm, lies 39 meV per atom below the crystal."]}, "run_times": {"this_property": ["r²SCAN single point with band energies, 2 runs (8 atoms, 243 k-points): 16 s (bands at 46 k-points) and 18 s (bands at 108 k-points) on 4 vCPUs (AMD EPYC).", "r²SCAN single point with band energies, 7 runs (8 atoms, 243 k-points): from 12 s (bands at 264 k-points) to 36 s (bands at 1,635 k-points) on 16 vCPUs (AMD EPYC), summing to 2.1 min.", "BoltzTraP2, band interpolation and Boltzmann transport, 5 runs (8 atoms, 5 bands): from 6 s (46 irreducible k-points) to 21 s (1,635 irreducible k-points) on 4 vCPUs (AMD EPYC), summing to 49 s.", "Together these used 40 vCPU-minutes."]}}